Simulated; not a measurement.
{"formula": "Ho2O2S", "space_group": "P-3m1", "property": "orbital make-up of the electronic states", "method": {"name": "r²SCAN, with Löwdin's projections of the states", "program": "our DFT code", "known_error": "In our tests on 61 crystals, our DFT code and VASP agreed within 0.05 eV on a centre and 1 point on a share nine times in ten, but another choice of orbitals often changes a share by 10 to 60% of itself, and typically moves a centre by 0.1 eV, or by 0.3 for an early metal's d and 0.7 for a metal's p."}, "notes": ["Our DFT code projects the states on free atoms' orbitals, made orthogonal by Löwdin's method, and our own script averages over energy, so counts and shares are approximate.", "A shell's centre is the mean energy of the middle 80% of its filled states, over all its element's atoms, and its marks are the means around their 10% and 90% points. Its count includes its share of the bonds, so a formally empty shell has one too.", "What a shell has below the lowest energy that is counted, as in the 2s bands of N, O and F, is left out, so its count can be short.", "Energies are from the valence-band top, and states are counted down to −12 eV. A shell may have gaps between its marks, so its centre is a mean and needn't be a level. Weight in a distant band can pull a mark far out, and the centre too.", "The shares of the highest filled and the lowest empty state are means over any states that are degenerate with them. Those within 0.3 eV can differ, since a flatter band nearby can outweigh that state.", "The rest of the states lies in shells that aren't named, such as most elements' outer s, or in no orbital, as between the atoms. Most metals' empty p shells aren't projected on, so their neighbours' counts and shares take in part of that weight.", "The d shell of Ho is wide enough to take in part of the neighbours' states, so its weight in the filled states can be too high.", "The remaining notes are on the crystal's structure and ground state.", "Ho is calculated as trivalent, with its 4f electrons held in the core, so their moment and levels are left out. Its PAW file is pslibrary's, regenerated with an added f projector that was set by agreement with VASP.", "The gap in r²SCAN is usually too narrow, but the 4f levels that are left out, above all Pr's and Tb's, can really lie inside a wide gap, and make the real one narrower still."], "caution": "The crystal's structure or ground state is in some doubt; see the notes after the results.", "structure": {"cell": {"a": 3.761, "c": 6.551}, "sites": [["Ho", "2d", "1/3", "2/3", 0.2834], ["O", "2d", "1/3", "2/3", 0.6289], ["S", "1a", 0, 0, 0]], "relaxed_in": "r²SCAN", "starting_structure": "a calculated one from the Materials Project"}, "values": {"filled_shells": {"Ho 5d": {"electrons_per_atom": 1.4, "centre_eV": -3.07, "lower_mark_eV": -7.0, "upper_mark_eV": -1.3}, "O 2p": {"electrons_per_atom": 4.9, "centre_eV": -2.76, "lower_mark_eV": -3.9, "upper_mark_eV": -1.3}, "S 3p": {"electrons_per_atom": 4.8, "centre_eV": -1.58, "lower_mark_eV": -3.4, "upper_mark_eV": -0.6}}, "shares_within_0.3_eV_of_the_valence_band_top_percent": {"S 3p": 81, "O 2p": 12, "Ho 5d": 6, "the rest": 1}, "shares_within_0.3_eV_of_the_conduction_band_bottom_percent": {"Ho 5d": 83, "O 2p": 9, "S 3p": 1, "the rest": 7}, "shares_of_the_highest_filled_state_percent": {"S 3p": 86, "O 2p": 10, "Ho 5d": 2, "the rest": 1}, "shares_of_the_lowest_empty_state_percent": {"Ho 5d": 88, "O 2p": 8, "the rest": 5}}, "ground_state": {"method": "r²SCAN", "program": "our DFT code", "energy_above_hull_meV_per_atom": 0, "magnetic_order_without_4f_moments": "none"}, "notes_on_the_results": {"notes": ["The remaining notes are on the crystal's structure and ground state.", "Learned potentials relaxed some other structures of this formula and put them higher, and DFT didn't calculate them, so one may still be lower."]}, "run_times": {"this_property": ["Our DFT code, r²SCAN single point with density of states (5 atoms, 256 k-points, 2,601-point k-mesh for the density of states): 12 s on 4 vCPUs (AMD EPYC)."]}}